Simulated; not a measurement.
{"material": "amorphous SiO₂/largely crystalline HfO₂ with an oxide layer of 75% Pm and 25% W", "family": "dipole layers between amorphous silica and largely crystalline hafnia", "design": {"dopant": "W", "codopant": "Pm", "share": 75}, "added_cations_1e14_per_cm2": {"Pm": 5.44, "W": 1.81}, "method": "Learned potentials made this structure. NEP89 quenched the two films, and PET-MAD relaxed them, and then, with every mass set to 25 u, melted the middle of the stack at 5000 K, held it at 3200 K for 4.5 ps, cooled it to 1400 K in 9 ps and then to 100 K, and relaxed it. r²SCAN in our DFT code at 500 eV (PAW, Γ point, dipole correction) then relaxed it for up to 12 steps, towards 0.12 eV/Å. Atoms tagged 0 stayed where the potentials put them, and those tagged 2 moved as one body. The undoped stacks' and crystalline oxides' values were calculated beforehand in our DFT code, with the same PAW files. A threshold shift is the vacuum step of a blank, which is the same stack with a layer of HfO₂, less this stack's. The learned potential is poor for open 4f shells, so it melted La in place of Pm, and only the DFT relaxation tells the two apart. There Pm is trivalent, with its 4f electrons held in the core, so their levels are left out of the gap.", "check_against_measurements": "This method missed its check: for six elements, differences between mean shifts were 0.32 V off, where 0.25 was allowed and predicting no change gives 0.44. That supports a large change's direction, and not its size. The other quantities are unchecked. No measured shift was compared for Pm. No measured shift was compared for W.", "limits": "There is no silicon channel, gate metal or fixed charge, and the layer was put at the interface by hand. The potentials have no explicit long-range electrostatics. PET-MAD's energies favour large dipoles more than r²SCAN's do, so it probably exaggerates differences between layers. The slab's free faces can set its gap. The melt's height is fixed by an assumed volume for each oxide, which the added thickness mostly repeats.", "note": "This is one small glass. Its step scatters from glass to glass by 0.6 to 1.2 V, depending on the layer, so only the mean of many is a prediction. A state's shares are as our DFT code divides it among the atoms, and another division would give other shares.", "caution": "Some of these results are doubtful; see the notes after them.", "zero_of_the_shifts": "The blank only adds HfO₂ to HfO₂, which should shift nothing, yet its vacuum step lies 0.26 ± 0.05 V from that of the stack with no layer, for an unknown cause. So the zero of these shifts is unsure by about that much, and those from the blank were mostly more negative than the measured ones.", "threshold_shift_of_all_cells_V": {"mean": -0.418, "standard_error": 0.075, "cells": 128, "mean_from_the_stack_with_no_layer": -0.153}, "r2SCAN": {"vacuum_step_hafnia_less_silica_eV": -1.462, "slab_gap_eV": 3.647, "highest_filled_state_shares": {"Si": 0.0, "O": 0.95, "Hf": 0.03, "W": 0.0, "Pm": 0.02}, "lowest_empty_state_shares": {"Si": 0.0, "O": 0.4, "Hf": 0.03, "W": 0.52, "Pm": 0.04}, "threshold_shift_V": -0.018, "largest_force_left_eV_per_angstrom": 0.072, "dopants": {"Pm": {"effective_coordination_number": 4.89, "oxygen_bond_angstrom": 2.341, "share_of_its_oxygens_on_Si": 0.43, "share_of_its_oxygens_on_Hf": 0.35}, "W": {"effective_coordination_number": 4.05, "oxygen_bond_angstrom": 1.801, "share_of_its_oxygens_on_Si": 0.0, "share_of_its_oxygens_on_Hf": 0.25}}, "Si_O_Si_bridges": 43, "oxygens_on_one_Si": 10, "O_O_bonds": 0}, "structure_from_the_learned_potentials": {"cell_angstrom": [10.5, 10.5, 30.0], "elements": "Si O Si O O O O O O Si O O Si O O O Si O O O Si O O O Si O O O O O Si O Si Si Si Si Si Si O O O O O Si Si O O O Si O O Si O Si Si O O Si O Si O O O O Si O O O O O Si O O Hf O O O O O O O O Hf Hf O Hf O O Hf O O O O O O O O O Hf Hf Hf Hf Hf Hf Hf O Hf O O O O O Hf Hf Hf Hf O O O Hf O O O Hf O O O Hf O O O O O Hf Hf O O O O Hf O Hf O O O W O O O O W Pm O Pm O O O Pm O O O O O Pm O Pm Pm", "tags": "00101001100001000111111100000101000011100011011011010110011001000110111021122122111211212121211222121211122111121121221122221122221212211212122111111111111111111111111", "positions_angstrom": [[4.132, 8.754, 6.025], [2.688, 8.373, 5.323], [1.09, 10.301, 11.328], [7.721, 10.191, 6.386], [9.84, 7.9, 12.285], [3.812, 10.216, 6.633], [1.936, 1.716, 6.144], [5.232, 4.99, 10.761], [5.993, 0.387, 12.804], [5.612, 3.394, 6.737], [0.353, 2.418, 8.233], [10.269, 0.332, 6.739], [8.254, 7.881, 8.56], [9.358, 2.99, 10.425], [8.756, 3.938, 7.996], [3.432, 5.638, 8.443], [9.342, 2.672, 8.827], [1.856, 1.049, 10.648], [4.297, 0.238, 10.716], [4.114, 2.733, 10.344], [4.586, 10.322, 12.274], [6.796, 2.994, 10.764], [7.865, 9.661, 11.522], [1.31, 6.292, 9.914], [0.407, 1.832, 6.695], [3.043, 1.366, 8.413], [9.001, 9.326, 8.543], [4.945, 4.82, 6.314], [0.233, 7.231, 5.645], [2.011, 9.013, 11.584], [9.237, 6.753, 6.083], [3.541, 7.748, 9.984], [8.638, 3.799, 6.369], [2.546, 6.866, 9.068], [3.883, 5.871, 6.888], [1.753, 7.31, 6.17], [3.255, 7.984, 11.559], [7.6, 0.167, 12.774], [5.397, 6.619, 14.704], [9.83, 2.774, 5.868], [2.514, 5.866, 5.993], [5.71, 3.415, 8.341], [8.46, 3.801, 15.361], [1.78, 3.546, 13.89], [7.04, 8.724, 6.167], [5.306, 9.531, 15.108], [2.116, 3.912, 12.359], [8.46, 1.379, 8.349], [5.459, 3.617, 9.976], [10.264, 9.807, 10.581], [4.424, 7.41, 6.913], [9.115, 8.739, 11.088], [5.634, 8.903, 5.363], [9.17, 4.587, 14.135], [8.18, 2.968, 11.59], [9.16, 6.843, 7.706], [8.917, 5.226, 5.655], [3.337, 1.358, 10.003], [8.445, 7.561, 10.136], [3.354, 1.25, 6.844], [6.888, 8.104, 7.689], [2.814, 6.665, 12.372], [7.098, 3.296, 6.072], [4.581, 2.198, 6.333], [8.854, 0.055, 7.499], [0.674, 0.205, 12.866], [3.388, 0.395, 13.229], [1.863, 7.658, 7.79], [8.306, 9.972, 14.057], [4.535, 8.691, 12.274], [1.908, 0.474, 13.93], [8.114, 7.74, 5.42], [9.145, 1.568, 24.622], [6.858, 1.587, 19.14], [7.978, 5.071, 21.014], [6.336, 1.566, 24.673], [9.146, 5.071, 24.62], [7.988, 8.411, 20.75], [1.406, 3.317, 22.861], [3.901, 8.567, 24.624], [8.27, 1.631, 12.487], [0.279, 3.325, 18.961], [1.509, 8.556, 19.5], [10.44, 10.315, 24.249], [8.143, 3.392, 18.968], [4.251, 3.286, 20.601], [3.896, 1.573, 24.618], [5.77, 6.791, 19.062], [7.773, 1.568, 23.15], [5.375, 1.508, 20.675], [3.937, 6.816, 22.664], [2.887, 10.163, 18.955], [9.152, 8.569, 24.623], [5.321, 5.034, 20.808], [2.834, 5.13, 21.086], [3.893, 5.071, 24.624], [6.335, 5.066, 24.674], [3.931, 3.324, 22.664], [6.746, 5.004, 19.32], [5.19, 6.817, 24.249], [6.714, 8.69, 19.087], [2.524, 5.069, 23.148], [9.432, 3.284, 20.566], [9.365, 6.78, 20.49], [4.278, 6.828, 20.566], [6.656, 3.318, 22.86], [10.443, 6.818, 24.245], [0.415, 10.287, 19.004], [6.226, 4.611, 16.852], [8.016, 1.608, 20.918], [0.041, 1.564, 20.757], [9.182, 3.316, 22.666], [1.563, 5.19, 19.46], [1.534, 1.602, 19.218], [7.773, 5.068, 23.149], [4.199, 10.352, 20.504], [9.185, 10.316, 22.665], [1.086, 5.068, 24.671], [8.372, 6.197, 18.738], [9.453, 10.332, 20.502], [1.086, 1.566, 24.677], [6.342, 8.569, 24.675], [6.659, 10.317, 22.857], [5.185, 3.318, 24.247], [5.538, 10.396, 18.676], [4.06, 8.052, 16.901], [6.661, 6.819, 22.863], [5.193, 10.316, 24.248], [1.409, 10.318, 22.861], [3.936, 10.314, 22.666], [2.8, 8.612, 21.053], [9.186, 6.819, 22.663], [2.799, 1.53, 20.908], [2.528, 8.569, 23.15], [2.522, 1.568, 23.15], [9.34, 6.162, 14.491], [2.83, 3.498, 19.21], [1.412, 6.819, 22.855], [0.03, 5.074, 20.802], [10.436, 3.316, 24.25], [0.031, 8.572, 20.872], [7.777, 8.568, 23.151], [1.092, 8.566, 24.672], [5.318, 8.67, 20.623], [1.408, 5.039, 17.374], [5.493, 7.97, 15.883], [1.785, 2.009, 14.401], [8.062, 10.34, 19.019], [4.868, 2.282, 16.123], [1.688, 9.907, 15.109], [6.489, 3.13, 15.884], [4.53, 5.024, 12.947], [6.146, 3.486, 14.134], [3.408, 3.966, 16.965], [2.907, 4.348, 14.72], [6.933, 8.157, 17.001], [8.623, 4.24, 12.591], [9.948, 8.598, 14.408], [0.334, 6.91, 19.007], [0.245, 4.088, 14.127], [5.548, 3.29, 18.955], [2.849, 6.851, 19.164], [2.297, 1.8, 17.346], [9.673, 4.796, 17.296], [7.293, 1.884, 16.948], [3.665, 0.124, 16.715], [0.642, 5.661, 11.804]]}, "structure_after_r2SCAN": {"cell_angstrom": [10.5, 10.5, 30.0], "elements": "Si O Si O O O O O O Si O O Si O O O Si O O O Si O O O Si O O O O O Si O Si Si Si Si Si Si O O O O O Si Si O O O Si O O Si O Si Si O O Si O Si O O O O Si O O O O O Si O O Hf O O O O O O O O Hf Hf O Hf O O Hf O O O O O O O O O Hf Hf Hf Hf Hf Hf Hf O Hf O O O O O Hf Hf Hf Hf O O O Hf O O O Hf O O O Hf O O O O O Hf Hf O O O O Hf O Hf O O O W O O O O W Pm O Pm O O O Pm O O O O O Pm O Pm Pm", "tags": "00101001100001000111111100000101000011100011011011010110011001000110111021122122111211212121211222121211122111121121221122221122221212211212122111111111111111111111111", "positions_angstrom": [[4.132, 8.754, 6.025], [2.688, 8.373, 5.323], [1.007, 10.364, 11.273], [7.721, 10.191, 6.386], [9.832, 7.954, 12.257], [3.812, 10.216, 6.633], [1.936, 1.716, 6.144], [5.178, 5.013, 10.76], [5.92, 0.424, 12.822], [5.612, 3.394, 6.737], [0.353, 2.418, 8.233], [10.269, 0.332, 6.739], [8.254, 7.881, 8.56], [9.311, 2.974, 10.421], [8.756, 3.938, 7.996], [3.432, 5.638, 8.443], [9.342, 2.672, 8.827], [1.78, 1.125, 10.624], [4.226, 0.31, 10.745], [4.036, 2.8, 10.33], [4.496, 10.392, 12.303], [6.733, 2.988, 10.722], [7.79, 9.678, 11.526], [1.295, 6.3, 9.894], [0.407, 1.832, 6.695], [3.043, 1.366, 8.413], [9.001, 9.326, 8.543], [4.945, 4.82, 6.314], [0.233, 7.231, 5.645], [1.941, 9.08, 11.466], [9.237, 6.753, 6.083], [3.536, 7.747, 9.992], [8.638, 3.799, 6.369], [2.546, 6.866, 9.068], [3.883, 5.871, 6.888], [1.753, 7.31, 6.17], [3.172, 8.046, 11.54], [7.529, 0.202, 12.77], [5.186, 6.613, 14.391], [9.83, 2.774, 5.868], [2.514, 5.866, 5.993], [5.71, 3.415, 8.341], [8.162, 3.93, 15.227], [1.578, 3.633, 13.805], [7.04, 8.724, 6.167], [5.082, 9.526, 14.994], [1.942, 4.007, 12.282], [8.46, 1.379, 8.349], [5.411, 3.646, 9.966], [10.165, 9.883, 10.556], [4.424, 7.41, 6.913], [9.056, 8.787, 11.082], [5.634, 8.903, 5.363], [8.977, 4.708, 14.046], [8.105, 2.993, 11.556], [9.16, 6.843, 7.706], [8.917, 5.226, 5.655], [3.277, 1.413, 10.006], [8.412, 7.584, 10.141], [3.354, 1.25, 6.844], [6.888, 8.104, 7.689], [2.678, 6.745, 12.364], [7.098, 3.296, 6.072], [4.581, 2.198, 6.333], [8.854, 0.055, 7.499], [0.575, 0.228, 12.813], [3.278, 0.488, 13.237], [1.863, 7.658, 7.79], [8.233, 10.004, 14.045], [4.414, 8.765, 12.293], [1.772, 0.55, 13.883], [8.114, 7.74, 5.42], [8.742, 1.441, 24.372], [6.48, 1.473, 18.877], [7.585, 4.953, 20.77], [5.933, 1.438, 24.423], [8.743, 4.943, 24.37], [7.603, 8.278, 20.499], [1.003, 3.19, 22.611], [3.499, 8.439, 24.374], [8.192, 1.672, 12.483], [-0.13, 3.112, 18.693], [1.125, 8.426, 19.254], [10.038, 10.188, 23.999], [7.756, 3.285, 18.728], [3.866, 3.155, 20.362], [3.494, 1.446, 24.368], [5.387, 6.675, 18.854], [7.371, 1.44, 22.9], [4.988, 1.374, 20.422], [3.534, 6.689, 22.414], [2.512, 9.98, 18.696], [8.749, 8.441, 24.373], [4.93, 4.9, 20.568], [2.447, 5.024, 20.836], [3.49, 4.943, 24.374], [5.932, 4.939, 24.424], [3.528, 3.196, 22.414], [6.347, 4.881, 19.08], [4.788, 6.69, 23.999], [6.32, 8.575, 18.866], [2.122, 4.941, 22.898], [9.049, 3.135, 20.32], [8.979, 6.64, 20.229], [3.889, 6.703, 20.33], [6.254, 3.19, 22.61], [10.04, 6.69, 23.995], [0.015, 10.156, 18.745], [5.71, 4.505, 16.617], [7.624, 1.495, 20.66], [-0.342, 1.414, 20.542], [8.78, 3.189, 22.416], [1.206, 5.084, 19.178], [1.142, 1.455, 18.97], [7.37, 4.94, 22.899], [3.8, 10.228, 20.262], [8.782, 10.188, 22.415], [0.684, 4.94, 24.421], [7.998, 6.037, 18.488], [9.066, 10.196, 20.254], [0.683, 1.439, 24.427], [5.94, 8.441, 24.425], [6.257, 10.189, 22.607], [4.783, 3.19, 23.997], [5.145, 10.289, 18.398], [3.714, 7.955, 16.603], [6.258, 6.691, 22.613], [4.79, 10.188, 23.998], [1.007, 10.19, 22.611], [3.533, 10.187, 22.416], [2.403, 8.484, 20.81], [8.783, 6.691, 22.413], [2.404, 1.385, 20.657], [2.126, 8.441, 22.9], [2.119, 1.44, 22.9], [9.179, 6.277, 14.416], [2.432, 3.371, 18.998], [1.009, 6.692, 22.605], [-0.359, 4.931, 20.491], [10.034, 3.189, 24.0], [-0.356, 8.439, 20.62], [7.375, 8.44, 22.901], [0.69, 8.438, 24.422], [4.928, 8.562, 20.389], [1.054, 4.834, 17.146], [5.196, 7.899, 15.646], [1.572, 2.091, 14.321], [7.667, 10.222, 18.781], [4.541, 2.102, 15.869], [1.556, 9.949, 15.042], [6.099, 3.051, 15.652], [4.288, 5.015, 12.836], [5.844, 3.453, 13.909], [3.018, 3.647, 16.777], [2.733, 4.393, 14.638], [6.58, 8.013, 16.83], [8.483, 4.323, 12.5], [9.859, 8.639, 14.362], [-0.052, 6.793, 18.73], [0.051, 4.184, 14.046], [5.145, 3.157, 18.708], [2.48, 6.737, 18.911], [2.02, 1.624, 17.155], [9.298, 4.615, 17.157], [6.998, 1.851, 16.696], [3.431, -0.044, 16.566], [0.583, 5.806, 11.787]]}, "notes_on_the_results": {"known_limit": "Where our DFT code holds a lanthanide's 4f shell in the core, it uses pslibrary's PAW files with an added f projector. That projector was set by agreement with VASP, so a repeat in VASP isn't wholly independent. "}, "run_times": ["melt and quench of 2 cells with the learned potential PET-MAD, 64 runs (167 atoms): 3,200 to 5,192 s each on 4 vCPUs (AMD EPYC, Intel Xeon).", "r²SCAN relaxation in our DFT code, 128 runs (167 atoms): 168 to 844 s each on 16 vCPUs (AMD EPYC, Intel Xeon).", "HSE06 single point in our DFT code, 4 runs (167 atoms): 476 to 1,114 s each on 16 vCPUs (AMD EPYC, Intel Xeon)."]}